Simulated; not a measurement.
{"formula": "Li3GdSb2", "space_group": "P-3m1", "property": "electric field gradients and quadrupole couplings", "method": {"name": "r²SCAN", "program": "dft", "known_error": "In our tests on 74 crystals, none a known magnet or with a U, 83 quadrupole couplings lay typically 10% from the measured ones, but small ones can be far off, and in four salts with nearly degenerate d orbitals Fe's Mössbauer splittings were mostly 1.6 to 3 times too large."}, "notes": ["The gradients are for atoms at rest. Vzz is the tensor's principal value of largest size. A coupling is the size of eQVzz/h, for the isotope's tabulated quadrupole moment Q (Stone, IAEA, INDC(NDS)-0833, 2021). A site's number counts its element's sites in the structure's order.", "Spin–orbit coupling is left out, which can move the gradients at and beside Gd and Sb. In our tests it moved some heavy elements' by next to nothing, and Bi's in Bi₂Se₃ by over half.", "The gradient at Gd is less sure than the known error says: in our tests on three metals, Gd's was 0.4 to 1.6 times the measured one.", "The gradients are those of the magnetic state, whose order, uneven filling of the orbitals or slight distortion can give a site a gradient or an asymmetry that the structure's symmetry forbids. Where it makes a site's atoms differ, the largest is given. An NQR line leaves out the hyperfine field of that order, which would split it.", "The remaining notes are on the crystal's structure and ground state.", "With spin–orbit coupling a gap in r²SCAN is usually too narrow, so it needn't be nearer the real one than the gap without.", "r²SCAN can choose the wrong magnetic order, or give one to a crystal that really has none."], "caution": "The crystal's structure or ground state is in some doubt; see the notes after the results.", "structure": {"cell": {"a": 4.551, "c": 7.237}, "sites": [["Li", "1a", 0, 0, 0], ["Li", "2d", "1/3", "2/3", 0.1466], ["Gd", "1b", 0, 0, 0.5], ["Sb", "2d", "1/3", "2/3", 0.7503]], "relaxed_in": "r²SCAN", "starting_structure": "a calculated one, made by putting other elements into a structure from the Materials Project or the Crystallography Open Database and relaxing it with the learned potential PET-OMat"}, "values": {"sites": {"Li1": {"Vzz_1e21_V_per_m2": -0.024, "asymmetry": 0.01, "isotope": "7Li", "quadrupole_coupling_size_MHz": 0.023, "highest_NQR_line_MHz": 0.012}, "Li2": {"Vzz_1e21_V_per_m2": 0.015, "asymmetry": 0.01, "isotope": "7Li", "quadrupole_coupling_size_MHz": 0.015, "highest_NQR_line_MHz": 0.007}, "Gd": {"Vzz_1e21_V_per_m2": -2.16, "asymmetry": 0.03, "isotope": "155Gd", "quadrupole_coupling_size_MHz": 66.4, "highest_NQR_line_MHz": 33.2}, "Sb": {"Vzz_1e21_V_per_m2": 1.02, "asymmetry": 0.07, "Vzz_axis": "along c (towards a neighbouring Li)", "isotope": "121Sb", "quadrupole_coupling_size_MHz": 13.4, "highest_NQR_line_MHz": 4.03}}}, "ground_state": {"method": "r²SCAN", "program": "dft", "energy_above_hull_meV_per_atom": 0, "magnetic_order": "antiferromagnetic"}, "notes_on_the_results": {"notes": ["By Löwdin's projections, Sb's p orbital along the axis of Vzz holds 1.48 electrons, and the two across it 1.48 each on average. These counts move charge from anions to cations, so they compare only between sites with like neighbours, and to about 0.03 electron. In our tests an imbalance of under 0.2 electron followed the gradient poorly.", "The remaining notes are on the crystal's structure and ground state.", "In r²SCAN, a gap as narrow as this crystal's is often half the real one, or less."]}, "run_times": {"this_property": ["r²SCAN single point with electric field gradients (12 atoms, 486 k-points, spin-polarised): 41 s on 16 vCPUs (Intel Xeon).", "r²SCAN single point (12 atoms, 486 k-points, spin-polarised): 33 s on 16 vCPUs (AMD EPYC).", "Together these used 20 vCPU-minutes."]}}